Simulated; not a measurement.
{"formula": "LiAcPH", "space_group": "P4/nmm", "property": "effective masses", "method": {"name": "r²SCAN without spin–orbit coupling or phonons, as the bare bands' conductivity masses, averaged over each edge's carriers at 300 K", "program": "The DFT code and BoltzTraP2 26.3.1", "known_error": "In our tests against HSE06 with spin–orbit coupling, r²SCAN's mean masses were 8% off for the electrons of 12 semiconductors and 13% off for the holes of nine, which were mostly too light."}, "notes": ["A carrier's mass is the harmonic mean over directions.", "The distance to the next band is the least at one k-point, among the states within 0.1 eV of the edge."], "values": {"electron_mass_mₑ": 0.35, "electron_masses_by_direction_mₑ": {"in the ab plane": 0.24, "along c": 8.6}, "electron_density_of_states_mass_mₑ": 0.61, "effective_density_of_conduction_states_at_300_K_per_cm3": 1.2e+19, "conduction_bottom_at": "Γ", "distance_to_the_next_conduction_band_eV": 1.26, "hole_mass_mₑ": 0.97, "hole_masses_by_direction_mₑ": {"in the ab plane": 2.4, "along c": 0.44}, "hole_density_of_states_mass_mₑ": 2.2, "effective_density_of_valence_states_at_300_K_per_cm3": 8e+19, "valence_top_at": "Z", "distance_to_the_next_valence_band_eV": 0.0}, "structure": {"origin_choice": 2, "cell": {"a": 4.142, "c": 8.643}, "sites": [["Li", "2a", 0.75, 0.25, 0], ["Ac", "2c", 0.25, 0.25, 0.3208], ["P", "2c", 0.25, 0.25, 0.8209], ["H", "2b", 0.75, 0.25, 0.5]], "relaxed_in": "r²SCAN", "starting_structure": "a calculated one from the Alexandria database"}, "ground_state": {"method": "r²SCAN", "program": "dft", "energy_above_hull_meV_per_atom": 0, "magnetic_order": "none"}, "notes_on_the_results": {"notes": ["The remaining notes are on the crystal's structure and ground state.", "At its size, the gap in r²SCAN is typically 20 to 40% too narrow, by our tests, and can be under half the real one."]}, "run_times": {"this_property": ["r²SCAN single point with band energies, 2 runs (8 atoms, 64 k-points): 13 s (bands at 50 k-points) and 24 s (bands at 153 k-points) on 4 vCPUs (Intel Xeon).", "r²SCAN single point with band energies, 4 runs (8 atoms, 64 k-points): from 9 s (bands at 249 k-points) to 12 s (bands at 320 k-points) on 16 vCPUs (Intel Xeon), summing to 44 s.", "BoltzTraP2, band interpolation and Boltzmann transport (8 atoms, 4 bands, 673 irreducible k-points): 21 s on 4 vCPUs (AMD EPYC).", "Together these used 16 vCPU-minutes."]}}